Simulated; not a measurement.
{"formula": "LaB6", "space_group": "Pm-3m", "property": "the elastic constants, and the bulk, shear and Young's moduli, in HSE06", "method": {"name": "small strains in HSE06, starting from the crystal as relaxed in HSE06", "program": "dft", "run_in": "HSE06", "as_run": ["The DFT code strained the relaxed crystal in HSE06. Its stresses are corrected for a coarse k-mesh by runs of r²SCAN. r²SCAN has next to no gap there, so that correction is rough."], "in_general": "The crystal is relaxed in HSE06, with D3 dispersion if its ground state is in HSE06+D3 or has layers, chains or molecules, and strained slightly along each independent direction, in its magnetic order. Each cell's atoms are relaxed on a coarse k-mesh, and r²SCAN's change of stress on a fine one corrects for that, except in magnetic, correlated or nearly gapless insulators. The moduli are Hill's means at 0 K. The DFT code relaxes the crystal and each strained cell's atoms, and gives the stresses. Our own scripts combine them and fit the constants."}, "caution": "Some of these results are doubtful; see the notes after them.", "structure": {"cell": {"a": 4.14}, "sites": [["La", "1a", 0, 0, 0], ["B", "6f", 0.2004, 0.5, 0.5]], "relaxed_in": "HSE06", "starting_structure": "a measured one from the Crystallography Open Database"}, "values": {"bulk_modulus_in_HSE06_in_GPa": 183, "shear_modulus_in_HSE06_in_GPa": 136, "Young's_modulus_in_HSE06_in_GPa": 326}, "notes_on_the_results": {"notes": ["The DFT code strained the relaxed crystal in HSE06. Its stresses are corrected for a coarse k-mesh by runs of r²SCAN. r²SCAN has next to no gap there, so that correction is rough.", "Elastic constants in GPa (atoms relaxed under strains of about 2%): C₁₁ = 497, C₁₂ = 25.9, C₄₄ = 92.1.", "A polycrystal, by Hill's mean: bulk modulus 183 GPa, shear modulus 136 GPa, Young's modulus 326 GPa, Poisson's ratio 0.20.", "With 500 k-points on the coarse mesh in place of 256, the bulk and shear moduli are 183 and 137 GPa, and single strains' stiffnesses move by up to 2%.", "Held at the hybrid's lattice and not its own, and with its atoms relaxed, r²SCAN gives a bulk modulus of 187 GPa and a shear modulus of 143 GPa."], "on_the_method": {"caveats": ["With 500 k-points on the coarse mesh in place of 256, the bulk and shear moduli are 183 and 137 GPa, and single strains' stiffnesses move by up to 2%."]}}, "run_times": {"this_calculation": ["r²SCAN relaxation in a fixed cell for the elastic constants, 3 runs (7 atoms, 16×16×16 k-mesh): from 8 s (3 steps) to 32 s (5 steps) on 16 vCPUs, summing to 61 s.", "HSE06 relaxation in a fixed cell for the elastic constants, 2 runs (7 atoms, 256 k-points, 3 steps): 34 to 40 s each on 16 vCPUs (AMD EPYC).", "r²SCAN single point for the elastic constants, 4 runs (7 atoms): from 2 s (256 k-points) to 4 s (500 k-points) on 4 vCPUs (AMD EPYC), summing to 12 s.", "r²SCAN single point for the elastic constants, 2 runs (7 atoms, 16×16×16 k-mesh): 7 to 10 s each on 16 vCPUs (AMD EPYC).", "HSE06 single point for the elastic constants, 2 runs (7 atoms, 500 k-points): 57 to 97 s each on 16 vCPUs.", "Together these used 82 vCPU-minutes."]}}